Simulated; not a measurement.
{"formula": "YMgGa", "space_group": "P-62m", "property": "vacancy", "of": {"defect": "Mg vacancy", "charge": 0}, "method": {"name": "r²SCAN supercell, relaxed in a fixed cell", "program": "dft", "known_error": "In 25 pure metals the vacancy's energy was 0.3 eV from the measured one on average and up to 1.1 eV off; no alloy or metallic compound was checked, and of magnetic compounds only two oxides, whose O vacancies were 0.3 and 0.9 eV too high."}, "notes": ["It is in a supercell of 54 atoms that repeats every 11.5 Å.", "Its cell was run without spin, so no moment was looked for.", "In the compound the chemical potential of Mg is at most its element's, and wherever it is lower, the vacancy costs less by as much."], "structure": {"cell": {"a": 7.269, "c": 4.425}, "sites": [["Y", "3f", 0.426, 0, 0], ["Mg", "3g", 0.757, 0, 0.5], ["Ga", "1a", 0, 0, 0], ["Ga", "2d", "1/3", "2/3", 0.5]], "relaxed_in": "r²SCAN", "starting_structure": "a measured one from the Crystallography Open Database"}, "values": {"formation_energy_with_its_atom_put_in_its_element_eV": 1.66, "the_same_with_no_atom_moved_eV": 1.79, "element_as": "hcp Mg (space group P6_3/mmc)", "change_of_net_moment_muB": null}, "ground_state": {"method": "r²SCAN", "program": "dft", "energy_above_hull_meV_per_atom": 0, "magnetic_order": "none"}, "notes_on_the_results": {"notes": ["Relaxing moves the nearest atoms: 4 Ga by 0.03 Å outwards on average; 2 Mg by 0.12 Å inwards; 2 Y by 0.14 Å inwards on average.", "A learned potential (PET-OMat) gave DFT its first guess, and found no other low minimum by pushing the atoms around this vacancy."]}, "run_times": {"this_property": ["The learned potential PET-OMat, relaxations of a supercell with a vacancy (53 atoms, 1 defect position): 34 s on 16 vCPUs (AMD EPYC).", "r²SCAN relaxation in a fixed cell, 2 runs (16 k-points, 4 steps): 38 s (54 atoms) and 49 s (53 atoms) on 16 vCPUs (AMD EPYC).", "r²SCAN single point, 2 runs (9 atoms): 9 s (96 k-points) and 27 s (750 k-points) on 4 vCPUs (AMD EPYC).", "r²SCAN single point, 2 runs (53 atoms): 24 s (16 k-points) and 1.9 min (5×5×5 k-mesh) on 16 vCPUs (AMD EPYC).", "Together these used 71 vCPU-minutes.", "Its runs, timed or not, include those on the perfect crystal, but not any shared ones behind its element's energy."]}}